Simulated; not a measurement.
{"formula": "Li2CdMoF8", "space_group": "C2/m", "property": "magnetic ground state among collinear orders", "method": {"name": "r²SCAN+U (U = 2.7 eV on Mo)", "program": "dft", "known_error": "On oxides and halides with a U in our tests, it told rightly whether a magnet has a net moment or is an antiferromagnet in 158 of 184, missed measured ordered moments by 0.3 μB on average, and gave an order to 10 of 11 that really have none. Its competing phases and elements may have used any of our builds. Put on one zero, their energies agreed within 0.13 meV per atom in nine of ten, but about one magnetic run in fifty ended in another state."}, "notes": ["The moments are spins alone, and a site's is that within a sphere whose radius is about 0.4 of its atom's shortest bond. That holds only a third to three quarters of a 4d or 5d ion's spin.", "A label such as F4 counts that element's sites, in the structure's order.", "The gap in r²SCAN+U may be too narrow, but a U on Mo or W can also open a gap in a crystal that is really a metal.", "With a U, an order of the d orbitals can distort a crystal far more than it really does."], "caution": "Some of these results are doubtful; see the notes after them.", "structure": {"cell": {"a": 6.423, "b": 6.754, "c": 6.833, "beta": 90.73}, "sites": [["Li", "4i", 0.4962, 0, 0.2121], ["Cd", "2a", 0, 0, 0], ["Mo", "2c", 0, 0, 0.5], ["F", "4g", 0, 0.3124, 0], ["F", "4h", 0, 0.2842, 0.5], ["F", "4i", 0.2043, 0, 0.7162], ["F", "4i", 0.2053, 0, 0.2766]], "relaxed_in": "r²SCAN+U (U = 2.7 eV on Mo)", "starting_structure": "a calculated one from the Alexandria database"}, "values": {"magnetic_order": "ferromagnetic", "kind_of_order_is_decided_in_this_method": false, "net_moment_μB_per_formula_unit": 2.0, "magnetisation_T": 0.16, "site_moments_μB": {"Mo": 1.08, "F4": 0.03}, "list_of_orders": [{"order": "spins opposed in all of the Mo–Mo pairs at 4.66 Å and all at 6.83 Å", "energy_meV_per_magnetic_atom": -0.2}, {"order": "spins opposed in all of the Mo–Mo pairs at 4.66 Å and none at 6.83 Å", "energy_meV_per_magnetic_atom": -0.2}, {"order": "spins opposed in half of the Mo–Mo pairs at 4.66 Å and all at 6.83 Å", "energy_meV_per_magnetic_atom": -0.2}, {"order": "spins opposed in half of the Mo–Mo pairs at 4.66 Å and none at 6.83 Å", "energy_meV_per_magnetic_atom": -0.1}, {"order": "parallel spins", "energy_meV_per_magnetic_atom": 0}]}, "ground_state": {"method": "r²SCAN+U", "program": "dft", "energy_above_hull_meV_per_atom": 57}, "notes_on_the_results": {"notes": ["By their coarse meshes of k-points, the list's energies can be several meV off.", "The lowest orders that were compared lie within 1 meV per magnetic atom of each other, so in this method the crystal would order only below about 10 K, if at all, unless other pairs of spins couple more strongly.", "The crystal's structure is within 0.1 Å of space group Cmmm.", "The crystal's relaxation began in space group Cmmm with 12 atoms in the primitive cell, and didn't keep that symmetry.", "The magnetic order is undecided, since the lowest states are too close to rank with confidence. One of them has opposed spins and no net moment, and the values are for another.", "No state is clearly lower than this one, of those found from seven collinear starts. The list's distances and energies, per Mo, are from rougher runs with fewer k-points, on the structure relaxed from parallel spins. With the full k-points, and relaxed only where that promised a gain, the best other state lies 0.3 meV per Mo lower. That is so slight that parallel spins are shown by convention. The gap depends on the order: in r²SCAN+U and on the same k-points, another state, with opposed spins and no net moment, has a gap that is 0.13 eV wider. The list leaves out further states, from 0.0 up.", "The electrons with a U may settle in several states, and this is the lowest that a search found in this cell. The orbitals with a U have less symmetry than the starting structure, and the atoms were free to follow."]}}